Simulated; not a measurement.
{"formula": "SrHfSe3", "space_group": "Pnma", "property": "orbital make-up of the electronic states", "method": {"name": "r²SCAN+rVV10, with Löwdin's projections of the states", "program": "our DFT code", "known_error": "In our tests on 61 crystals, our DFT code and VASP agreed within 0.05 eV on a centre and 1 point on a share nine times in ten, but another choice of orbitals often changes a share by 10 to 60% of itself, and typically moves a centre by 0.1 eV, or by 0.3 for an early metal's d and 0.7 for a metal's p."}, "notes": ["Our DFT code projects the states on free atoms' orbitals, made orthogonal by Löwdin's method, and our own script averages over energy, so counts and shares are approximate.", "A shell's centre is the mean energy of the middle 80% of its filled states, over all its element's atoms, and its marks are the means around their 10% and 90% points. Its count includes its share of the bonds, so a formally empty shell has one too.", "Energies are from the valence-band top, and states are counted down to −17 eV. A shell may have gaps between its marks, so its centre is a mean and needn't be a level. Weight in a distant band can pull a mark far out, and the centre too.", "The shares of the highest filled and the lowest empty state are means over any states that are degenerate with them. Those within 0.3 eV can differ, since a flatter band nearby can outweigh that state.", "The rest of the states lies in shells that aren't named, such as most elements' outer s, or in no orbital, as between the atoms. Most metals' empty p shells aren't projected on, so their neighbours' counts and shares take in part of that weight.", "The empty d shell of Sr is projected on for the shares, and not for the counts.", "The d shell of Sr is wide enough to take in part of the neighbours' states, so its weight in the filled states can be too high.", "These states are calculated without spin–orbit coupling, which would split Hf 5d and Se 4p.", "The remaining notes are on the crystal's structure and ground state.", "The gap in r²SCAN+rVV10 is typically 20 to 30% too narrow, by our tests.", "With spin–orbit coupling a gap in r²SCAN+rVV10 is usually too narrow, so it needn't be nearer the real one than the gap without."], "caution": "The crystal's structure or ground state is in some doubt; see the notes after the results.", "structure": {"cell": {"a": 7.41, "b": 10.129, "c": 6.945}, "sites": [["Sr", "4c", 0.0899, 0.25, 0.469], ["Hf", "4a", 0, 0, 0], ["Se", "4c", 0.484, 0.25, 0.6039], ["Se", "8d", 0.1922, 0.551, 0.6853]], "relaxed_in": "r²SCAN+rVV10", "starting_structure": "a calculated one from the Open Quantum Materials Database"}, "values": {"filled_shells": {"Hf 5d": {"electrons_per_atom": 2.7, "centre_eV": null, "lower_mark_eV": null, "upper_mark_eV": -1.2}, "Se 4p": {"electrons_per_atom": 4.9, "centre_eV": -2.12, "lower_mark_eV": -3.9, "upper_mark_eV": -0.6}}, "shares_within_0.3_eV_of_the_valence_band_top_percent": {"Se 4p": 92, "Hf 5d": 4, "Sr 4d": 2, "the rest": 2}, "shares_within_0.3_eV_of_the_conduction_band_bottom_percent": {"Hf 5d": 86, "Se 4p": 7, "Sr 4d": 3, "the rest": 3}, "shares_of_the_highest_filled_state_percent": {"Se 4p": 98, "Sr 4d": 1, "the rest": 2}, "shares_of_the_lowest_empty_state_percent": {"Hf 5d": 88, "Se 4p": 5, "Sr 4d": 3, "the rest": 4}}, "ground_state": {"method": "r²SCAN+rVV10", "program": "our DFT code", "energy_above_hull_meV_per_atom": 25, "magnetic_order": "none"}, "notes_on_the_results": {"notes": ["Part of Hf 5d lies far down, among the s bands, which pull its lower mark down to −10.4 eV, and can pull its centre too, which comes out at −3.37 eV, so neither is given as a value.", "The remaining notes are on the crystal's structure and ground state.", "The ground state's band edges weren't searched for again with spin–orbit coupling, so its gap with that may be too wide."]}, "run_times": {"this_property": ["Our DFT code, r²SCAN+rVV10 single point with density of states, 2 runs (20 atoms, 48 k-points, 384-point k-mesh for the density of states): 2.1 to 2.4 min each on 16 vCPUs (Intel Xeon).", "Of these, the runs added for the analysis of the shells (methods run: r²SCAN+rVV10) used 34 vCPU-minutes.", "Of these, the runs added for the analysis of the band edges (methods run: r²SCAN+rVV10) used 38 vCPU-minutes.", "A calculation may also rest on runs that weren't added for it."]}}